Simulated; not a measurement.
{"formula": "Sr10Si10O", "space_group": "Immm", "property": "electric field gradients and quadrupole couplings", "method": {"name": "r²SCAN", "program": "dft", "known_error": "In our tests on 74 crystals, 83 quadrupole couplings of various elements lay typically 10% from the measured ones, and within 25% four times in five, though small ones can be far off."}, "notes": ["The gradients are for atoms at rest. Vzz is the tensor's principal value of largest size. A coupling is the size of eQVzz/h, for the isotope's tabulated quadrupole moment Q (Stone, IAEA, INDC(NDS)-0833, 2021). A site's number counts its element's sites in the structure's order."], "caution": "Some of these results are doubtful; see the notes after them.", "structure": {"cell": {"a": 4.837, "b": 12.883, "c": 17.867}, "sites": [["Sr", "2a", 0, 0, 0], ["Sr", "2c", 0.5, 0.5, 0], ["Sr", "4g", 0, 0.3022, 0], ["Sr", "4j", 0.5, 0, 0.3472], ["Sr", "8l", 0, 0.1641, 0.1895], ["Si", "4j", 0.5, 0, 0.1411], ["Si", "8l", 0, 0.1831, 0.3691], ["Si", "8l", 0, 0.3442, 0.4327], ["O", "2d", 0.5, 0, 0.5]], "relaxed_in": "r²SCAN", "starting_structure": "a guess, made by putting other elements into another crystal's structure, and relaxing or resizing it with learned potentials"}, "values": {"sites": {"Sr1": {"Vzz_1e21_V_per_m2": 0.89, "asymmetry": 0.37, "isotope": "87Sr", "quadrupole_coupling_size_MHz": 6.55, "highest_NQR_line_MHz": 1.08}, "Sr2": {"Vzz_1e21_V_per_m2": -13.5, "asymmetry": 0.1, "isotope": "87Sr", "quadrupole_coupling_size_MHz": 99.6, "highest_NQR_line_MHz": 16.6}, "Sr3": {"Vzz_1e21_V_per_m2": -2.67, "asymmetry": 0.21, "isotope": "87Sr", "quadrupole_coupling_size_MHz": 19.7, "highest_NQR_line_MHz": 3.26}, "Sr4": {"Vzz_1e21_V_per_m2": -3.67, "asymmetry": 0.0, "isotope": "87Sr", "quadrupole_coupling_size_MHz": 27.1, "highest_NQR_line_MHz": 4.51}, "Sr5": {"Vzz_1e21_V_per_m2": -1.47, "asymmetry": 0.94, "isotope": "87Sr", "quadrupole_coupling_size_MHz": 10.8, "highest_NQR_line_MHz": 1.67}, "Si1": {"Vzz_1e21_V_per_m2": -2.33, "asymmetry": 0.82}, "Si2": {"Vzz_1e21_V_per_m2": 3.74, "asymmetry": 0.48}, "Si3": {"Vzz_1e21_V_per_m2": -2.16, "asymmetry": 0.52}, "O": {"Vzz_1e21_V_per_m2": -3.71, "asymmetry": 0.67, "Vzz_axis": "along a (towards a neighbouring Sr)", "isotope": "17O", "quadrupole_coupling_size_MHz": 2.3, "highest_NQR_line_MHz": 0.641}}}, "ground_state": {"method": "r²SCAN", "program": "dft", "energy_above_hull_meV_per_atom": 3, "magnetic_order": "none"}, "notes_on_the_results": {"notes": ["By Löwdin's projections, O's p orbital along the axis of Vzz holds 1.71 electrons, and the two across it 1.64 each on average. These counts move charge from anions to cations, so they compare only between sites with like neighbours, and to about 0.03 electron. In our tests an imbalance of under 0.2 electron followed the gradient poorly.", "At Sr1, Sr2, Sr3, Sr4, Sr5, Si1, Si2 and Si3, a coarser mesh of k-points may change the gradient by up to a quarter, or by 0.04 × 10²¹ V/m² where it is small.", "Where the asymmetry is near 1, Vzz's sign and axis say little."]}, "run_times": {"this_property": ["r²SCAN single point with electric field gradients, 2 runs (21 atoms): 12 s (160 k-points) and 22 s (375 k-points) on 16 vCPUs (AMD EPYC).", "r²SCAN single point (21 atoms, 160 k-points): 17 s on 16 vCPUs (AMD EPYC).", "Together these used 14 vCPU-minutes."]}}